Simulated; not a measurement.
{"formula": "La3AgSiSe7", "space_group": "P6_3", "property": "point defect", "of": {"defect": "Ag on La's site"}, "method": {"name": "HSE06 supercell at one k-point, with the atoms held where r²SCAN left them after a search in PBEsol, and corrected for its size", "program": "VASP 6.6.1, with our DFT code for the band gap and the permittivities, our DFT code for the search for higher spins, and pydefect 0.10.1 for the correction", "known_error": "This sort of defect wasn't checked systematically, but donors' levels deeper than 0.1 eV were 0.3 eV from measured ones on average, and anion vacancies' 0.5 eV; it binds localised holes less deeply than our study in r²SCAN, by up to 2 eV in the widest gaps."}, "notes": ["Charges from +2 to −4 were calculated, in a supercell of 48 atoms whose images lie 10.9 Å apart. There, at one mean-value k-point, away from Γ, VASP relaxed 25 defect structures with PBEsol, and then, with r²SCAN, the best at each charge that the defect held. A relaxation stops, often at its first step in the second functional, once it is predicted to gain under 4 meV more in the first or 8 meV in the second, and that gain is counted. One that runs out of steps may have up to 50 meV left. The size correction (after Kumagai and Oba) uses a static permittivity of 15.5 to 16.1 by axis.", "Where Ag has a partly filled d or f shell, its levels are less sure, since its structures and spins come from semilocal functionals, and a hybrid too can misplace such a shell. Much of the conduction-band bottom lies on La, whose 4f levels r²SCAN misplaces, so the defect's levels are less sure than usual.", "The remaining notes are on the crystal's structure and ground state.", "r²SCAN puts Cu's and Ag's filled d levels too high, so such a compound's gap is typically 0.6 to 1.1 eV too narrow, and can close."], "caution": "Some of these results are doubtful; see the notes after them.", "values": {"host_band_gap_eV": 2.36, "stable_charges": null, "transition_levels": [{"charges": "0/-1", "above_valence_band_eV": 0.36, "below_conduction_band_eV": 2.0}, {"charges": "-1/-2", "above_valence_band_eV": 0.78, "below_conduction_band_eV": 1.58}]}, "structure": {"cell": {"a": 10.9, "c": 6.103}, "sites": [["Ag", "2a", 0, 0, 0], ["La", "6c", 0.1247, 0.3578, 0.4606], ["Si", "2b", "1/3", "2/3", 0.8696], ["Se", "2b", "1/3", "2/3", 0.2381], ["Se", "6c", 0.0916, 0.266, 0.9745], ["Se", "6c", 0.1125, 0.5884, 0.7249]], "relaxed_in": "r²SCAN", "starting_structure": "a measured one from the Crystallography Open Database"}, "ground_state": {"method": "r²SCAN", "program": "our DFT code", "energy_above_hull_meV_per_atom": 0, "magnetic_order": "none"}, "notes_on_the_results": {"notes": ["VASP then ran HSE06 on six of the defect's structures and on the perfect cell, with the atoms held. Those are the states that were stable in r²SCAN or might become so, with any other spin that lay lowest in PBEsol but that neither of the two could hold, and the hybrid hasn't tested any other charge. The valence-band top is the perfect cell's highest level, moved by r²SCAN's step from its k-point to the true top, and the gap of 2.4 eV is HSE06's by our DFT code.", "A carrier is widely spread in the hybrid. In so small a cell its exchange with itself and the size correction then make its level too deep, so that isn't settled.", "A charge of +1 isn't counted, since its last carriers are probably the band's own, which only so small a cell holds near the defect.", "The level (+1/0) isn't settled, and came out 0.03 eV above the valence-band top and 2.33 eV below the conduction-band bottom. (0/−1) lies 0.36 eV above the valence-band top and 2.00 eV below the conduction-band bottom. (−1/−2) lies 0.78 eV above the valence-band top and 1.58 eV below the conduction-band bottom.", "Counting from the valence-band top, the study from r²SCAN's energies, in the same gap, has (0/−1) unsettled at 0.43 eV; (−1/−2) at 0.96 eV. That study's energy at a charge of −1 isn't plain r²SCAN's, whose self-interaction tends to spread a carrier. The trapped hole's energy is taken from its orbital, as calculated in the same structure without that carrier.", "At a charge of −2, it has 4 Se at 2.74 to 2.92 Å, where La had 8 Se at 3.05 to 3.27 Å and 1 Ag at 3.44 Å (of which 1 Ag is now 3.89 Å away and 4 Se are now 3.68 to 4.36 Å away), and lies 1.3 Å off the site. At a charge of −1, with one unpaired electron and 79% of the atoms' spin on one Ag and four Se, it has 4 Se at 2.69 to 2.74 Å, where La had 8 Se at 3.05 to 3.27 Å and 1 Ag at 3.44 Å (of which 1 Ag is now 3.85 Å away and 4 Se are now 3.67 to 4.34 Å away), and lies 1.3 Å off the site. At a charge of 0, it has 4 Se at 2.60 to 2.72 Å, where La had 8 Se at 3.05 to 3.27 Å and 1 Ag at 3.44 Å (of which 1 Ag is now 3.87 Å away and 4 Se are now 3.64 to 4.40 Å away), and lies 1.3 Å off the site. At a charge of +1, with one unpaired electron, it has 4 Se at 2.60 to 2.72 Å, where La had 8 Se at 3.05 to 3.27 Å and 1 Ag at 3.44 Å (of which 1 Ag is now 3.88 Å away and 4 Se are now 3.61 to 4.37 Å away), and lies 1.3 Å off the site.", "Where a closed shell's last filled and first empty orbitals lay close in energy and were at least partly localised, our DFT code relaxed it in r²SCAN both without spin and as a triplet. For the charge of 0, where they lay 0.23 eV apart, the triplet lies 0.39 eV higher than the closed shell once the spread carriers have moved with the band edges (0.11 eV higher before). So the spin at 0 is unsure in r²SCAN. Our DFT code then ran HSE06 on both spins, each held at its own structure in r²SCAN. In HSE06 the triplet at 0 is 0.12 eV higher than the closed shell. That is too near for HSE06 to settle the spin. At the closed shell's structure instead, the triplet lies 0.22 eV higher than the closed shell. No state with opposed spins and no net moment was sought.", "At a charge of +1 a carrier has a wide orbital, which in so small a cell gains up to 0.10 eV too much by exchange with itself, so it may be bound that much less. With self-interaction taken out, the study in r²SCAN traps a hole 0.96 eV from the valence-band top, at a charge of −1. Methods can differ by half an eV or more on such a carrier, even on one structure.", "Each charge's spin was chosen at a k-point that splits degenerate levels, and in PBEsol unless another came close there or a triplet was run as above, so a higher one may be the true one. Only the nearest neighbours are listed, so longer bonds may be left out.", "With two or more holes, this defect may have a lower structure than the search found, since the atoms around it can then bond or move in more ways than were tried. So the values that this is likeliest to change aren't given, and the others are for the structures that were found.", "The remaining notes are on the crystal's structure and ground state.", "Its volume ends 8% larger than in the measured structure from which it began, which is beyond the usual error."]}, "run_times": {"this_property": ["Our DFT code, r²SCAN single point (24 atoms, 36 k-points): 45 s on 4 vCPUs (Intel Xeon).", "Our DFT code, HSE06 single point with band energies (24 atoms, 36 k-points, bands at 2 k-points): 6.8 min on 32 vCPUs (Intel Xeon).", "Our DFT code, r²SCAN single point with band energies (24 atoms, 45 k-points, bands at 4 k-points): 52 s on 4 vCPUs (Intel Xeon).", "Our DFT code, r²SCAN DFPT Γ-point phonons, permittivity and Born charges with their ground state (24 atoms, 45 k-points, further k-points of its own for the field's response): 3.1 min on 16 vCPUs (AMD EPYC).", "pydefect, finite-size charge corrections, 42 runs: 1 to 5 s each on 4 vCPUs (AMD EPYC), summing to 1.8 min.", "Our DFT code, r²SCAN relaxation of a supercell's atoms, to compare its spins, 2 runs (48 atoms, 1 k-point): 62 s (3 steps) and 11 min (spin-polarised, 4 steps) on 4 vCPUs (Intel Xeon).", "Our DFT code, HSE06 single point of a supercell, to compare its spins, 3 runs (48 atoms, 1 k-point): from 71 s to 11 min (spin-polarised) on 4 vCPUs (Intel Xeon), summing to 19 min.", "Its runs, timed or not, include those on the perfect crystal, and the semilocal search for the defect's structures."]}}